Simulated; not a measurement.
{"formula": "Ca2CuGa6", "space_group": "P-3m1", "property": "plasma frequency and Fermi velocity", "method": {"name": "r²SCAN", "program": "The DFT code and BoltzTraP2 26.3.1", "known_error": "In our tests on 28 metals, its plasma frequencies missed the measured ones by 13% in the median and were mostly too high, most of all in the magnets Fe and FeSn, at 1.7 and 2.6 times the measured."}, "notes": ["BoltzTraP2 interpolated the bands from 1032 irreducible k-points. The sums over the Fermi surface are at 300 K, without spin–orbit coupling. The plasma frequency is Drude's, unscreened. All electrons are taken to have one mean free path λ, which isn't calculated. Correlations that make electrons heavier are left out."], "structure": {"cell": {"a": 5.766, "c": 5.869}, "sites": [["Ca", "2d", "1/3", "2/3", 0.1358], ["Cu", "1a", 0, 0, 0], ["Ga", "6i", 0.1711, 0.8289, 0.6731]], "relaxed_in": "r²SCAN", "starting_structure": "a calculated one from the Alexandria database"}, "values": {"plasma_frequency_eV": 5.39, "rms_fermi_velocity_1e5_m_per_s": 7.37, "resistivity_times_mean_free_path_1e-16_ohm_m2": 13.0, "lowest_plasma_frequency_eV": 4.67, "highest_plasma_frequency_eV": 5.72, "resistivity_times_mean_free_path_along_best_axis_1e-16_ohm_m2": 12.0, "resistivity_times_mean_free_path_along_worst_axis_1e-16_ohm_m2": 15.7}, "ground_state": {"method": "r²SCAN", "program": "dft", "energy_above_hull_meV_per_atom": 81, "magnetic_order": "none"}, "notes_on_the_results": {"notes": ["The plasma frequency is 5.72 eV in the ab plane and 4.67 along c, with a root mean square of 5.39. On their own k-mesh, these sums have 0.39 states per eV and atom at the Fermi level.", "The resistivity times λ is 12.0 × 10⁻¹⁶ Ω m² in the ab plane and 15.7 along c, with a harmonic mean of 13.0."]}, "run_times": {"this_property": ["r²SCAN single point with band energies (9 atoms, 336 k-points, bands at 62 k-points): 19 s on 4 vCPUs (AMD EPYC).", "r²SCAN single point with band energies, 6 runs (9 atoms, 336 k-points): from 12 s (bands at 165 k-points) to 19 s (bands at 320 k-points) on 16 vCPUs (AMD EPYC), summing to 93 s.", "BoltzTraP2, band interpolation and Boltzmann transport, 4 runs (9 atoms): from 11 s (5 bands, 62 irreducible k-points) to 18 s (6 bands, 1,032 irreducible k-points) on 4 vCPUs (AMD EPYC), summing to 54 s.", "Together these used 30 vCPU-minutes."]}}